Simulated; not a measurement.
{"material": "Na(110) on YF₃(111) (β-YF₃ structure)", "family": "metal films on oxides and halides", "design": {"metal": "Na(110)", "substrate": "YF3(111)"}, "interface": "Na(110) on YF₃(111) (β-YF₃ structure)", "metal_structure": "bcc", "model": "A clean film on a clean face, at 0 K. It is strained to a common cell with at least six of its atoms to a layer, and never to a smaller one or a multiple of that, even where the two lattices match, so it usually meets the face at many different sites. The work of adhesion is the work to part them, or twice the metal's surface energy if that is less. The contact angle follows from it by the Young–Dupré equation.", "method": "r²SCAN+rVV10 with PAW at 450 eV, in the DFT code. The learned potential PET-MAD searched for the face's reconstruction and the film's placing, and DFT relaxed the lowest that it found, with the ceramic's lower half held and the film's outer layers rigid. There is no dipole correction. Each material's crystal and surface energy, and an insulator's band edges, were calculated once beforehand, and aren't among this design's timed runs.", "check_against_measurements": {"summary": "The work of adhesion was compared with published wetting, mostly read at second hand (Harding 1970, Ogino 1973, Li 1992, Gladkikh 2015, and others). Nearly all is of liquid drops, whose works were divided by 0.78, the median ratio of the liquids' measured tensions to the calculated surface energies. On 46 pairs, changes were 0.73 J/m² off, against 0.84 for predicting none, but changes of substrate alone were no better than predicting none, and Fe, Co and Ni on silica came out about 1 J/m² too low. So the least change is supported only for a change of metal. A single contact angle, fitted to all pairs, does better, at 0.60. Pairs that reacted in the laboratory were left out, though some are allowed here, such as Ti on MgO. The angle was not scored, and the height and the barrier are unchecked. Three pairs that were found later, on Y₂O₃ and BaTiO₃, were missed by 0.4 to 0.6 J/m², and leave those figures nearly as they are. Only 16 of the listed crystals were compared, so the rest are unchecked, as are films of Sb, Bi and compounds.", "properties": {"work of adhesion": {"bar": "missed, with an error in a change of 0.73 J/m² where at most 0.45 was allowed, and 73% of signs right where 80% were needed", "least_change_taken_as_resolved": "0.8 J/m²"}}, "failed": {"a work of adhesion's change between two substrates": "an error in a change of 0.68 J/m², against a bar of 0.45 and 0.60 for predicting no change"}}, "warnings": ["To fit the cell, the film is strained by over 7% in one direction, far more than a thick film would hold. The work to part is that strained film's, while the metal's surface energy, which sets the contact angle and caps the work of adhesion, is the unstrained one."], "work_of_adhesion_J_per_m2": 0.43, "work_to_part_J_per_m2": 0.43, "work_to_part_before_sides_relax_J_per_m2": 0.84, "work_to_part_by_PET_MAD_J_per_m2": 0.67, "given_back_as_sides_relax_J_per_m2": {"film": 0.07, "ceramic": 0.33}, "contact_angle_degrees": 50, "metal_surface_energy_J_per_m2": 0.26, "ceramic_surface_energy_mean_of_both_faces_J_per_m2": 0.97, "first_layer_above_highest_ceramic_atom_angstrom": 1.31, "first_layer_to_nearest_ceramic_atom": {"Na–F": {"least_angstrom": 2.24, "mean_angstrom": 2.45, "film_atoms": 10, "film_atoms_near_the_least": 9, "near_means_within_angstrom": 0.35}, "Na–Y": {"least_angstrom": 3.49, "mean_angstrom": 3.64, "film_atoms": 10, "film_atoms_near_the_least": 10, "near_means_within_angstrom": 0.35}}, "in_the_top_angstrom_of_a_cell_of_the_bare_face": "4 F", "area_angstrom2": 119.0, "film_principal_strains": [0.0251, -0.073], "angle_as_laid_between_film_shortest_in_plane_bond_and_face_shortest_repeat_degrees": 13.1, "k_mesh": [3, 2, 1], "electron_barrier_with_HSE06_edges_eV": 2.18, "ceramic_HSE06_gap_on_its_mesh_eV": 10.32, "barrier_range_over_the_middle_atoms_eV": 0.81, "barrier_definition": "The bulk's HSE06 conduction edge, lined up on the electrostatic potential at the slab's middle atoms, less the slab's r²SCAN+rVV10 Fermi level. The range is the span of those atoms' line-ups. That span is between single sites of a thin, relaxed slab, and isn't the mean's error. In 173 test designs the innermost atoms alone moved the mean by at most about 0.25 eV.", "bulk_HSE06_and_r2SCAN_edges_seconds_on_16_CPUs": 31, "crystals": ["YF₃ is indexed in Pnma, with a = 6.364 Å, b = 6.838 Å, c = 4.347 Å, as DFT relaxed it. It started from the Crystallography Open Database's entry 4124705, which PET-MAD relaxed first."], "structure_relaxed_by_PET_MAD": {"cell_angstrom": [[2.452, 7.723, 0.0], [-12.963, 7.723, 0.0], [0.0, 0.0, 31.17]], "elements": ["F", "F", "F", "F", "F", "F", "F", "F", "Y", "Y", "F", "F", "F", "F", "Y", "Y", "Y", "Y", "F", "F", "F", "F", "Y", "Y", "F", "F", "F", "F", "F", "F", "F", "F", "F", "F", "F", "F", "F", "F", "F", "F", "Y", "Y", "F", "F", "F", "F", "Y", "Y", "Y", "Y", "F", "F", "F", "F", "Y", "Y", "F", "F", "F", "F", "F", "F", "F", "F", "F", "F", "F", "F", "F", "F", "F", "F", "Y", "Y", "F", "F", "F", "F", "Y", "Y", "Y", "Y", "F", "F", "F", "F", "Y", "Y", "F", "F", "F", "F", "F", "F", "F", "F", "Na", "Na", "Na", "Na", "Na", "Na", "Na", "Na", "Na", "Na", "Na", "Na", "Na", "Na", "Na", "Na", "Na", "Na", "Na", "Na", "Na", "Na", "Na", "Na", "Na", "Na", "Na", "Na", "Na", "Na", "Na", "Na", "Na", "Na", "Na", "Na", "Na", "Na", "Na", "Na"], "positions_angstrom": [[-0.987, 6.795, 5.5], [-8.694, 6.795, 5.5], [-4.202, 9.052, 5.818], [-11.909, 9.052, 5.818], [-0.97, 3.662, 6.091], [-6.226, 11.386, 6.091], [-3.184, 5.338, 6.112], [-8.44, 13.062, 6.112], [-2.946, 7.451, 6.529], [-10.653, 7.451, 6.529], [-5.092, 3.462, 6.693], [-10.348, 11.185, 6.693], [-1.115, 8.984, 6.56], [-8.822, 8.984, 6.56], [0.453, 7.324, 7.004], [-7.254, 7.324, 7.004], [-2.931, 3.373, 7.166], [-8.186, 11.096, 7.166], [-1.232, 1.601, 7.388], [-6.487, 9.324, 7.388], [-5.026, 6.955, 7.369], [-10.282, 14.678, 7.369], [0.62, 2.959, 7.475], [-4.636, 10.682, 7.475], [0.86, 5.274, 7.773], [-6.847, 5.274, 7.773], [-1.487, 6.739, 8.098], [-9.194, 6.739, 8.098], [-3.244, 8.944, 8.188], [-10.951, 8.944, 8.188], [-1.248, 3.982, 8.595], [-6.503, 11.705, 8.595], [-3.598, 4.926, 8.676], [-8.853, 12.649, 8.676], [0.817, 7.484, 9.17], [-6.89, 7.484, 9.17], [-3.288, 2.166, 9.217], [-8.543, 9.89, 9.217], [-5.745, 3.548, 9.325], [-11.0, 11.272, 9.325], [-5.464, 5.787, 9.659], [-10.72, 13.51, 9.659], [0.08, 1.859, 9.786], [-5.176, 9.582, 9.786], [-3.614, 7.111, 9.885], [-11.321, 7.111, 9.885], [-1.919, 5.578, 10.058], [-7.174, 13.301, 10.058], [-2.988, 9.309, 10.344], [-10.674, 9.272, 10.35], [-1.28, 7.723, 10.702], [-8.981, 7.732, 10.63], [0.295, 5.211, 10.733], [-7.422, 5.235, 10.755], [-1.857, 1.374, 10.741], [-7.116, 9.108, 10.751], [-1.681, 3.581, 11.169], [-6.935, 11.334, 11.228], [-3.974, 4.962, 11.297], [-9.267, 12.73, 11.245], [1.906, 7.281, 11.383], [-5.785, 7.334, 11.349], [-1.272, 9.809, 11.988], [-8.967, 9.912, 11.808], [-3.548, 10.922, 11.964], [-11.254, 10.866, 12.012], [-1.499, 5.882, 12.452], [-9.364, 5.885, 12.36], [-3.517, 8.205, 12.313], [-11.109, 8.13, 12.406], [-0.518, 1.836, 12.641], [-5.74, 9.648, 12.691], [-0.18, 4.085, 12.813], [-5.439, 11.912, 12.91], [0.217, 7.817, 13.342], [-7.586, 7.977, 13.11], [1.704, 5.361, 13.349], [-6.048, 5.508, 13.196], [-4.3, 3.899, 13.309], [-9.385, 11.626, 13.143], [2.397, 7.511, 13.542], [-5.397, 7.595, 13.518], [-3.726, 6.022, 13.944], [-8.9, 13.681, 14.052], [-2.132, 3.764, 13.919], [-7.377, 11.379, 13.981], [-1.908, 7.703, 13.726], [-9.563, 7.54, 13.93], [-1.616, 9.758, 14.588], [-9.604, 9.811, 14.374], [-4.027, 11.237, 14.602], [-12.446, 11.187, 14.778], [-1.41, 6.604, 15.478], [-8.4, 5.738, 14.71], [-3.808, 8.294, 14.944], [-11.535, 8.272, 15.015], [-11.818, 18.217, 15.889], [-9.296, 15.033, 17.055], [-7.422, 12.213, 16.2], [-17.19, 20.761, 16.235], [-14.782, 17.545, 16.878], [-12.59, 14.194, 16.732], [-8.466, 18.151, 16.216], [-5.496, 16.15, 17.136], [-17.87, 17.416, 16.296], [-13.837, 21.579, 16.515], [-10.503, 19.951, 19.603], [-8.245, 16.993, 19.8], [-6.336, 13.902, 19.638], [-15.891, 22.608, 19.486], [-13.794, 19.503, 19.651], [-11.68, 16.378, 19.524], [-9.698, 12.987, 19.663], [-7.384, 10.292, 19.779], [-17.065, 18.708, 19.626], [-14.975, 15.472, 19.809], [-10.911, 18.204, 22.693], [-8.809, 15.115, 22.693], [-6.707, 12.026, 22.693], [-16.341, 20.521, 22.693], [-14.239, 17.432, 22.693], [-12.137, 14.343, 22.693], [-7.583, 18.977, 22.693], [-5.481, 15.888, 22.693], [-17.567, 16.66, 22.693], [-13.013, 21.294, 22.693], [-10.298, 20.135, 25.67], [-8.196, 17.046, 25.67], [-6.094, 13.957, 25.67], [-15.728, 22.452, 25.67], [-13.626, 19.363, 25.67], [-11.524, 16.274, 25.67], [-9.422, 13.184, 25.67], [-7.32, 10.095, 25.67], [-16.954, 18.591, 25.67], [-14.852, 15.501, 25.67]]}, "structure_relaxed_by_DFT": {"cell_angstrom": [[2.452, 7.723, 0.0], [-12.963, 7.723, 0.0], [0.0, 0.0, 31.17]], "elements": ["F", "F", "F", "F", "F", "F", "F", "F", "Y", "Y", "F", "F", "F", "F", "Y", "Y", "Y", "Y", "F", "F", "F", "F", "Y", "Y", "F", "F", "F", "F", "F", "F", "F", "F", "F", "F", "F", "F", "F", "F", "F", "F", "Y", "Y", "F", "F", "F", "F", "Y", "Y", "Y", "Y", "F", "F", "F", "F", "Y", "Y", "F", "F", "F", "F", "F", "F", "F", "F", "F", "F", "F", "F", "F", "F", "F", "F", "Y", "Y", "F", "F", "F", "F", "Y", "Y", "Y", "Y", "F", "F", "F", "F", "Y", "Y", "F", "F", "F", "F", "F", "F", "F", "F", "Na", "Na", "Na", "Na", "Na", "Na", "Na", "Na", "Na", "Na", "Na", "Na", "Na", "Na", "Na", "Na", "Na", "Na", "Na", "Na", "Na", "Na", "Na", "Na", "Na", "Na", "Na", "Na", "Na", "Na", "Na", "Na", "Na", "Na", "Na", "Na", "Na", "Na", "Na", "Na"], "positions_angstrom": [[-0.987, 6.795, 5.5], [-8.694, 6.795, 5.5], [-4.202, 9.052, 5.818], [-11.909, 9.052, 5.818], [-0.97, 3.662, 6.091], [-6.226, 11.386, 6.091], [-3.184, 5.338, 6.112], [-8.44, 13.062, 6.112], [-2.946, 7.451, 6.529], [-10.653, 7.451, 6.529], [-5.092, 3.462, 6.693], [-10.348, 11.185, 6.693], [-1.115, 8.984, 6.56], [-8.822, 8.984, 6.56], [0.453, 7.324, 7.004], [-7.254, 7.324, 7.004], [-2.931, 3.373, 7.166], [-8.186, 11.096, 7.166], [-1.232, 1.601, 7.388], [-6.487, 9.324, 7.388], [-5.026, 6.955, 7.369], [-10.282, 14.678, 7.369], [0.62, 2.959, 7.475], [-4.636, 10.682, 7.475], [0.86, 5.274, 7.773], [-6.847, 5.274, 7.773], [-1.487, 6.739, 8.098], [-9.194, 6.739, 8.098], [-3.244, 8.944, 8.188], [-10.951, 8.944, 8.188], [-1.248, 3.982, 8.595], [-6.503, 11.705, 8.595], [-3.598, 4.926, 8.676], [-8.853, 12.649, 8.676], [0.817, 7.484, 9.17], [-6.89, 7.484, 9.17], [-3.288, 2.166, 9.217], [-8.543, 9.89, 9.217], [-5.745, 3.548, 9.325], [-11.0, 11.272, 9.325], [-5.464, 5.787, 9.659], [-10.72, 13.51, 9.659], [0.08, 1.859, 9.786], [-5.176, 9.582, 9.786], [-3.614, 7.111, 9.885], [-11.321, 7.111, 9.885], [-1.919, 5.578, 10.058], [-7.174, 13.301, 10.058], [-2.99, 9.313, 10.381], [-10.687, 9.276, 10.391], [-1.304, 7.737, 10.604], [-9.0, 7.749, 10.562], [0.286, 5.243, 10.657], [-7.426, 5.275, 10.651], [-1.884, 1.336, 10.817], [-7.13, 9.076, 10.817], [-1.642, 3.572, 11.11], [-6.877, 11.317, 11.145], [-3.996, 4.949, 11.236], [-9.28, 12.69, 11.215], [1.978, 7.289, 11.337], [-5.726, 7.345, 11.323], [-1.302, 9.927, 11.85], [-8.989, 9.989, 11.753], [-3.607, 10.948, 11.889], [-11.309, 10.898, 11.967], [-1.536, 5.883, 12.343], [-9.335, 5.89, 12.277], [-3.44, 8.261, 12.348], [-11.069, 8.202, 12.384], [-0.498, 1.846, 12.609], [-5.752, 9.62, 12.662], [-0.233, 4.101, 12.817], [-5.473, 11.896, 12.903], [0.129, 7.891, 12.928], [-7.633, 7.956, 12.9], [1.608, 5.416, 13.228], [-6.103, 5.533, 13.102], [-4.38, 3.9, 13.32], [-9.509, 11.639, 13.194], [2.341, 7.549, 13.573], [-5.414, 7.593, 13.568], [-3.742, 6.039, 13.757], [-8.934, 13.731, 13.826], [-2.192, 3.728, 13.804], [-7.46, 11.387, 13.835], [-1.889, 7.608, 13.804], [-9.539, 7.496, 13.95], [-1.67, 9.708, 14.453], [-9.629, 9.764, 14.293], [-4.02, 11.196, 14.454], [-12.43, 11.137, 14.683], [-1.39, 6.151, 15.239], [-8.405, 5.618, 14.604], [-3.764, 8.193, 14.979], [-11.508, 8.215, 14.977], [-11.788, 18.421, 15.953], [-9.37, 14.916, 16.982], [-7.424, 11.986, 16.252], [-17.234, 20.611, 16.253], [-14.744, 17.641, 16.79], [-12.684, 14.189, 16.704], [-8.502, 18.01, 16.187], [-5.537, 16.004, 17.131], [-17.879, 17.014, 16.637], [-13.779, 21.493, 16.625], [-10.533, 19.987, 19.612], [-8.26, 16.992, 19.72], [-6.42, 13.844, 19.59], [-15.964, 22.489, 19.556], [-13.808, 19.479, 19.611], [-11.705, 16.413, 19.392], [-9.733, 12.927, 19.565], [-7.367, 10.256, 19.72], [-17.069, 18.697, 19.603], [-15.035, 15.517, 19.708], [-10.926, 18.198, 22.649], [-8.824, 15.108, 22.649], [-6.722, 12.019, 22.649], [-16.356, 20.514, 22.649], [-14.254, 17.425, 22.649], [-12.152, 14.336, 22.649], [-7.598, 18.97, 22.649], [-5.496, 15.881, 22.649], [-17.582, 16.653, 22.649], [-13.028, 21.287, 22.649], [-10.313, 20.128, 25.625], [-8.211, 17.039, 25.625], [-6.109, 13.95, 25.625], [-15.743, 22.445, 25.625], [-13.641, 19.356, 25.625], [-11.539, 16.267, 25.625], [-9.437, 13.178, 25.625], [-7.334, 10.088, 25.625], [-16.969, 18.584, 25.625], [-14.867, 15.494, 25.625]]}, "notes_on_the_results": {"warnings": ["The ceramic's top, from which the height is taken, is at its highest F, and 0.28 Å above the bare face's. Of the atoms in its outer 1 Å, 2 of 8 F have risen by 0.28 to 0.58 Å. The rest have kept their heights within 0.1 Å."]}, "run_times": ["search of a film's placings with PET-MAD (136 atoms): 150 s on 16 vCPUs (AMD EPYC).", "r²SCAN+rVV10 relaxation of a slab, 5 runs (40 to 136 atoms): 15 to 801 s each on 16 vCPUs (AMD EPYC).", "r²SCAN+rVV10 levels of a slab (136 atoms): 66 s on 16 vCPUs (AMD EPYC)."]}